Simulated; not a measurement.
{"formula": "Hg2Sb3Br", "space_group": "C2/c", "property": "electric field gradients and quadrupole couplings", "method": {"name": "r²SCAN+rVV10", "program": "dft", "known_error": "These runs use's own PAW data, which differ from the ground state's."}, "notes": ["The gradients are for atoms at rest. Vzz is the tensor's principal value of largest size. A coupling is the size of eQVzz/h, for the isotope's tabulated quadrupole moment Q (Stone, IAEA, INDC(NDS)-0833, 2021). A site's number counts its element's sites in the structure's order.", "Spin–orbit coupling is left out, which can move the gradients at and beside Hg and Sb. In our tests it moved some heavy elements' by next to nothing, and Bi's in Bi₂Se₃ by over half.", "We haven't compared a gradient at Hg with measurement, so the known error doesn't cover it.", "The remaining notes are on the crystal's structure and ground state.", "Without spin–orbit coupling, a narrow gap in r²SCAN+rVV10 of a compound of Sb, Te, Hg or Tl can be too wide as well as too narrow."], "caution": "Some of these results are doubtful; see the notes after them.", "values": {"sites": {"Hg": {"Vzz_1e21_V_per_m2": -54.3, "asymmetry": 0.21, "Vzz_axis": "towards a neighbouring Sb", "isotope": "201Hg", "quadrupole_coupling_size_MHz": 508, "highest_NQR_line_MHz": 256}, "Sb1": {"Vzz_1e21_V_per_m2": -14.9, "asymmetry": 0.98, "isotope": "121Sb", "quadrupole_coupling_size_MHz": 196, "highest_NQR_line_MHz": 51.9}, "Sb2": {"Vzz_1e21_V_per_m2": -18.3, "asymmetry": 0.67, "isotope": "121Sb", "quadrupole_coupling_size_MHz": 240, "highest_NQR_line_MHz": 67.1}, "Br": {"Vzz_1e21_V_per_m2": -8.62, "asymmetry": 0.2, "isotope": "79Br", "quadrupole_coupling_size_MHz": 64.4, "highest_NQR_line_MHz": 32.4}}}, "structure": {"cell": {"a": 8.236, "b": 10.341, "c": 9.028, "beta": 102.19}, "sites": [["Hg", "8f", 0.2267, 0.1406, 0.1503], ["Sb", "4e", 0, 0.2915, 0.25], ["Sb", "8f", 0.1572, 0.4453, 0.4975], ["Br", "4e", 0, 0.8403, 0.25]], "relaxed_in": "r²SCAN+rVV10", "starting_structure": "a calculated one, made by putting other elements into a structure from the Materials Project or the Crystallography Open Database and relaxing it with the learned potential PET-OMat"}, "ground_state": {"method": "r²SCAN+rVV10", "program": "dft", "energy_above_hull_meV_per_atom": 2, "magnetic_order": "none"}, "notes_on_the_results": {"notes": ["Where the asymmetry is near 1, Vzz's sign and axis say little.", "The remaining notes are on the crystal's structure and ground state.", "Learned potentials relaxed some other structures of this formula and put them higher, and DFT didn't calculate them, so one may still be lower."]}, "run_times": {"this_property": ["r²SCAN+rVV10 single point with electric field gradients (12 atoms, 120 k-points): 40 s on 4 vCPUs (Intel Xeon)."]}}